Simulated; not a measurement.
{"material": "amorphous Ca₀.₆La₀.₄O₁.₂ on 4H-SiC", "family": "amorphous insulators on GaN and silicon carbide", "design": {"channel": "4H-SiC", "host": "Ca", "guest": "La", "share": 0.4, "nitrogen": 0}, "what": "one cell of amorphous Ca₀.₆La₀.₄O₁.₂", "formula": "Ca27La18O54", "method": "Quenched from the melt with the learned potential PET-MAD, which also gave the vibrations, and relaxed with its cell in r²SCAN (our DFT code). The gap with vibrations is from one snapshot, so its difference from the gap at rest is noisy. A gap is at Γ. It passes over one filled level for every 20 anions, and up to as many empty ones that are spread over fewer than ten atoms. The optical permittivity is from r²SCAN in VASP.", "check_against_measurements": {"summary": "Barriers for holes were compared with 18 photoemission values from three groups, mostly of simple oxides on GaN. A change of insulator within one group's values was 0.63 eV off, against 1.03 eV for predicting no change, but among the metal oxides alone it was hardly better than predicting no change. Barriers for electrons failed the same check (1.6 eV off, no better than no change), and oxynitrides, the interface's own dipole and the other properties are unchecked.", "properties": {"barrier for holes": {"bar": "missed, with an error in a change of 0.63 eV, where 0.5 was allowed and predicting no change gives 1.03", "least_change_taken_as_resolved": "0.65 eV"}}, "failed": {"barrier for electrons": "an error in a change of 1.63 eV, against a bar of 0.50 and 1.60 for predicting no change"}}, "known_limit": "Against 12 measured cases on GaN and SiC, ten of this method's conduction edges were within about 0.8 eV, as often high as low. MgO's was about 3 eV too low, and that of an oxide of Al and Ti 1.5 eV too high. So a change in the barrier for electrons between insulators was no better than predicting none.", "caveats": ["By our own rule, a cell is partly crystallised if its cations' strongest Bragg peak is over half a perfect crystal's. Glassy ones have 0.15 to 0.4 of it, and some lie between.", "The hybrid's gaps of these glasses can miss those of real films by about 2 eV either way. Silica's is 9.9 eV against a measured 8.9 (Afanas'ev and Stesmans, 2000), and MgO's barriers on GaN are 2.3 eV for holes and 0.1 for electrons, against a measured 1.2 and 2.8 (Supardan and colleagues, 2019)."], "quench_ps": 13.8, "partly_crystallised": false, "density_g_cm3": 4.159, "optical_permittivity_zz": 3.598, "gap_ev": {"r2scan": 3.174, "hse06": 4.078, "dielectric_dependent_pbe0": 5.039, "dielectric_dependent_pbe0_with_vibrations": 4.997}, "cations": {"Ca": {"anions_around": 5.074, "median_bond_angstrom": 2.331}, "La": {"anions_around": 5.667, "median_bond_angstrom": 2.413}}, "largest_force_left_ev_angstrom": 0.056, "structure_from_learned_potential": {"lattice_angstrom": [[12.122, 0.0, 0.0], [0.0, 12.122, 0.0], [0.0, 0.0, 12.122]], "sites_fractional": [["O", 0.3379, 0.3087, 0.829], ["La", 0.5595, 0.5617, 0.0079], ["O", 0.4561, 0.9803, 0.4208], ["O", 0.3926, 0.7878, 0.2017], ["Ca", 0.6084, 0.9505, 0.5211], ["La", 0.5655, 0.1005, 0.2837], ["O", 0.3258, 0.7159, 0.4909], ["Ca", 0.8134, 0.1467, 0.4167], ["O", 0.3541, 0.6002, 0.9606], ["O", 0.6712, 0.669, 0.8875], ["Ca", 0.2791, 0.468, 0.0968], ["O", 0.1149, 0.0651, 0.9723], ["La", 0.324, 0.893, 0.571], ["O", 0.1311, 0.9126, 0.2165], ["O", 0.5158, 0.9206, 0.6746], ["Ca", 0.2689, 0.7337, 0.0614], ["Ca", 0.2233, 0.2213, 0.692], ["Ca", 0.0321, 0.6019, 0.9518], ["O", 0.8962, 0.6748, 0.0447], ["Ca", 0.7305, 0.0447, 0.0437], ["O", 0.3461, 0.3089, 0.5755], ["O", 0.7649, 0.1157, 0.2375], ["La", 0.7385, 0.4384, 0.4406], ["Ca", 0.7302, 0.3473, 0.9151], ["O", 0.2367, 0.7981, 0.7149], ["O", 0.7777, 0.7462, 0.6654], ["La", 0.474, 0.0407, 0.8019], ["O", 0.1006, 0.2565, 0.55], ["O", 0.9349, 0.0065, 0.3883], ["La", 0.9711, 0.3757, 0.6481], ["La", 0.5619, 0.7341, 0.3005], ["O", 0.5379, 0.6658, 0.6922], ["Ca", 0.022, 0.7814, 0.135], ["O", 0.8791, 0.9306, 0.0909], ["O", 0.1678, 0.6345, 0.1759], ["O", 0.6898, 0.8527, 0.3963], ["La", 0.2195, 0.4632, 0.8331], ["O", 0.2801, 0.283, 0.0531], ["O", 0.8011, 0.3753, 0.7508], ["La", 0.4534, 0.2802, 0.9799], ["Ca", 0.4791, 0.3972, 0.2894], ["Ca", 0.056, 0.8635, 0.39], ["Ca", 0.6363, 0.8086, 0.7672], ["O", 0.9234, 0.7393, 0.3], ["O", 0.9581, 0.2458, 0.0906], ["O", 0.0631, 0.5629, 0.7587], ["La", 0.6896, 0.5541, 0.7276], ["O", 0.7156, 0.617, 0.3649], ["Ca", 0.1097, 0.2555, 0.9617], ["Ca", 0.0591, 0.3654, 0.1941], ["O", 0.6262, 0.9334, 0.921], ["O", 0.6302, 0.9455, 0.1731], ["O", 0.3595, 0.882, 0.9174], ["La", 0.1766, 0.9175, 0.8647], ["O", 0.5717, 0.428, 0.8638], ["O", 0.1137, 0.4469, 0.0099], ["O", 0.6442, 0.6969, 0.134], ["Ca", 0.1886, 0.6443, 0.6061], ["Ca", 0.6954, 0.2612, 0.6408], ["O", 0.732, 0.4594, 0.0648], ["O", 0.875, 0.5436, 0.5533], ["O", 0.023, 0.7308, 0.5226], ["Ca", 0.295, 0.2114, 0.2169], ["O", 0.4271, 0.2247, 0.3489], ["O", 0.907, 0.4442, 0.2814], ["La", 0.028, 0.0628, 0.1406], ["O", 0.3281, 0.5451, 0.6962], ["Ca", 0.0854, 0.1147, 0.4341], ["La", 0.2787, 0.6131, 0.3291], ["O", 0.2017, 0.9693, 0.4483], ["La", 0.4829, 0.9044, 0.0678], ["O", 0.8381, 0.2916, 0.5246], ["O", 0.4688, 0.4171, 0.1029], ["La", 0.8165, 0.7385, 0.4735], ["Ca", 0.9499, 0.6777, 0.6786], ["O", 0.1169, 0.7731, 0.9639], ["Ca", 0.4536, 0.5841, 0.5526], ["O", 0.3213, 0.0594, 0.6889], ["Ca", 0.7561, 0.789, 0.0064], ["O", 0.121, 0.1983, 0.2736], ["O", 0.0966, 0.3173, 0.7865], ["O", 0.1608, 0.5258, 0.4596], ["O", 0.2776, 0.4153, 0.2745], ["O", 0.6572, 0.3251, 0.3093], ["Ca", 0.8056, 0.9274, 0.2639], ["Ca", 0.4582, 0.38, 0.7115], ["La", 0.4459, 0.1628, 0.53], ["Ca", 0.2226, 0.3541, 0.446], ["O", 0.6544, 0.212, 0.0189], ["Ca", 0.999, 0.5755, 0.4043], ["La", 0.8114, 0.5909, 0.1874], ["O", 0.6041, 0.4362, 0.5904], ["O", 0.6438, 0.1265, 0.4903], ["O", 0.4095, 0.0545, 0.1666], ["La", 0.7783, 0.2961, 0.1659], ["Ca", 0.305, 0.942, 0.2893], ["O", 0.4698, 0.5715, 0.3594], ["Ca", 0.3806, 0.7001, 0.7964], ["O", 0.5383, 0.1943, 0.7133]]}, "structure_after_r2scan": {"lattice_angstrom": [[11.926, 0.326, -0.267], [0.326, 12.043, -0.048], [-0.267, -0.048, 12.375]], "sites_fractional": [["O", 0.345, 0.2923, 0.8242], ["La", 0.5631, 0.5619, 0.0121], ["O", 0.4654, 0.9591, 0.424], ["O", 0.3941, 0.7817, 0.1978], ["Ca", 0.6345, 0.9414, 0.5406], ["La", 0.5728, 0.0608, 0.2937], ["O", 0.307, 0.7216, 0.4839], ["Ca", 0.8079, 0.1585, 0.4177], ["O", 0.3455, 0.5766, 0.9534], ["O", 0.6692, 0.6762, 0.8855], ["Ca", 0.2774, 0.465, 0.0961], ["O", 0.1235, 0.0628, 0.9723], ["La", 0.3299, 0.8902, 0.5834], ["O", 0.1279, 0.911, 0.2307], ["O", 0.5108, 0.9469, 0.6706], ["Ca", 0.2736, 0.7255, 0.0517], ["Ca", 0.2174, 0.2118, 0.6839], ["Ca", 0.0302, 0.6082, 0.9501], ["O", 0.8958, 0.6786, 0.0493], ["Ca", 0.7275, 0.0478, 0.0435], ["O", 0.3391, 0.2904, 0.5695], ["O", 0.7604, 0.1162, 0.2386], ["La", 0.72, 0.4572, 0.452], ["Ca", 0.755, 0.3436, 0.9226], ["O", 0.2371, 0.7907, 0.7116], ["O", 0.7634, 0.8057, 0.642], ["La", 0.4685, 0.0634, 0.8031], ["O", 0.0913, 0.2633, 0.5429], ["O", 0.9358, 0.0082, 0.3996], ["La", 0.9652, 0.3805, 0.6497], ["La", 0.5611, 0.735, 0.3025], ["O", 0.5272, 0.6793, 0.6865], ["Ca", 0.0295, 0.7804, 0.1369], ["O", 0.8866, 0.9371, 0.0899], ["O", 0.1749, 0.6311, 0.1655], ["O", 0.6898, 0.8748, 0.3802], ["La", 0.2162, 0.4588, 0.829], ["O", 0.2912, 0.2778, 0.0532], ["O", 0.8013, 0.3737, 0.755], ["La", 0.4643, 0.291, 0.9812], ["Ca", 0.4822, 0.3916, 0.2923], ["Ca", 0.067, 0.8641, 0.4013], ["Ca", 0.6259, 0.8178, 0.7662], ["O", 0.9332, 0.7433, 0.301], ["O", 0.9504, 0.2475, 0.0808], ["O", 0.0537, 0.5667, 0.7576], ["La", 0.6753, 0.5452, 0.7403], ["O", 0.728, 0.6278, 0.3598], ["Ca", 0.1184, 0.2519, 0.9552], ["Ca", 0.0589, 0.363, 0.1831], ["O", 0.6119, 0.9467, 0.9183], ["O", 0.6429, 0.9345, 0.1561], ["O", 0.3555, 0.844, 0.9252], ["La", 0.1813, 0.9146, 0.8565], ["O", 0.5801, 0.4329, 0.8617], ["O", 0.1127, 0.4433, 0.0007], ["O", 0.6387, 0.696, 0.1329], ["Ca", 0.1812, 0.6461, 0.6025], ["Ca", 0.696, 0.2611, 0.6418], ["O", 0.7364, 0.4615, 0.0653], ["O", 0.8632, 0.5574, 0.5646], ["O", 0.0156, 0.7358, 0.5319], ["Ca", 0.3044, 0.2048, 0.215], ["O", 0.4443, 0.2132, 0.345], ["O", 0.9185, 0.4446, 0.2777], ["La", 0.0352, 0.0615, 0.1297], ["O", 0.3254, 0.5355, 0.6929], ["Ca", 0.084, 0.12, 0.4252], ["La", 0.2755, 0.6082, 0.3263], ["O", 0.2112, 0.9808, 0.4578], ["La", 0.4792, 0.9001, 0.0645], ["O", 0.8271, 0.3041, 0.5281], ["O", 0.4776, 0.4238, 0.1109], ["La", 0.8225, 0.757, 0.4663], ["Ca", 0.933, 0.6909, 0.6815], ["O", 0.1131, 0.7754, 0.961], ["Ca", 0.4442, 0.5865, 0.5541], ["O", 0.2915, 0.0378, 0.7268], ["Ca", 0.7474, 0.7946, 0.0144], ["O", 0.127, 0.1993, 0.2683], ["O", 0.0962, 0.3108, 0.7824], ["O", 0.1601, 0.5284, 0.4534], ["O", 0.282, 0.4119, 0.2748], ["O", 0.6696, 0.3395, 0.319], ["Ca", 0.8231, 0.9305, 0.2607], ["Ca", 0.4489, 0.37, 0.7031], ["La", 0.4526, 0.1484, 0.5194], ["Ca", 0.2147, 0.3503, 0.4396], ["O", 0.6587, 0.2206, 0.0146], ["Ca", 0.9881, 0.5699, 0.411], ["La", 0.8191, 0.5935, 0.1881], ["O", 0.5913, 0.4391, 0.5973], ["O", 0.6514, 0.1194, 0.4968], ["O", 0.4076, 0.0376, 0.1775], ["La", 0.7743, 0.2979, 0.1732], ["Ca", 0.3076, 0.9316, 0.2977], ["O", 0.4801, 0.5693, 0.3695], ["Ca", 0.3763, 0.6865, 0.8002], ["O", 0.5401, 0.194, 0.7023]]}, "run_times": ["r²SCAN and HSE06 on the channel's crystal in our DFT code (8 atoms): 8 s on 16 vCPUs (Intel Xeon).", "melt, quench and vibrations of the glass with PET-MAD, 6 runs (99 atoms): 1,885 to 1,964 s each on 4 vCPUs (AMD EPYC).", "r²SCAN relaxation of the glass in our DFT code, 6 runs (99 atoms): 185 to 927 s each on 16 vCPUs (AMD EPYC, Intel Xeon).", "levels of the glass in our DFT code, once with HSE06 and twice with dielectric-dependent PBE0, 6 runs (99 atoms): 221 to 698 s each on 16 vCPUs (AMD EPYC).", "melt and quench of the insulator on the channel with PET-MAD, 10 runs (279 atoms): 1,130 to 1,645 s each on 16 vCPUs (AMD EPYC, Intel Xeon).", "r²SCAN relaxation of the stack in our DFT code, 10 runs (375 atoms): 328 to 1,493 s each on 16 vCPUs (Intel Xeon)."]}